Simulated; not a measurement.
{"formula": "CeB4", "space_group": "P4/mbm", "property": "relaxed structure and ground state", "method": {"name": "vdW-DF2", "program": "VASP 6.6.1", "in_general": "The crystal is relaxed with density functional theory in VASP, a plane-wave PAW code, using vdW-DF2, a nonlocal van der Waals functional, with spin. DFT starts from a learned potential's guess (PET-MAD or PET-OMat) where that lies near the starting structure, and from the starting structure too where the guess goes far. A few collinear magnetic orders are tried wherever a moment survives, and the relaxation keeps the starting symmetry unless such an order lowers it. All this is at 0 K, for perfectly ordered crystals, without zero-point energy, spin–orbit coupling or a Hubbard U. VASP gives the energies, forces and stresses, and our own optimiser moves the atoms and the cell, with the stress corrected for the finite cutoff.", "caveats": ["A partly filled f shell can have several states, which VASP didn't search, so this one may not be the lowest. We haven't tested this functional against measurements on such crystals."]}, "notes": ["Ce's 4f electrons are in the valence. Functionals often place such levels poorly, and we haven't tested vdW-DF2 on them.", "A partly filled f shell can have several states, which VASP didn't search, so this one may not be the lowest. We haven't tested this functional against measurements on such crystals."], "caution": "Some of these results are doubtful; see the notes after them.", "values": {"volume_Å3_per_atom": 11.0, "density_g_per_cm3": 5.54, "formation_energy_eV_per_atom": -0.558, "band_gap_eV": 0.0, "magnetic_order": "ferromagnetic", "net_spin_moment_μB_per_formula_unit": 0.44, "largest_atomic_spin_moment_μB": 0.38}, "structure": {"cell": {"a": 7.275, "c": 4.157}, "sites": [["Ce", "4g", 0.1842, 0.6842, 0], ["B", "4e", 0, 0, 0.2027], ["B", "4h", 0.4106, 0.9106, 0.5], ["B", "8j", 0.0386, 0.1746, 0.5]], "relaxed_in": "vdW-DF2", "starting_structure": "a measured one from the Crystallography Open Database", "before_relaxation": {"space_group": "P4/mbm", "cell": {"a": 7.203, "c": 4.101}, "sites": [["Ce", "4g", 0.1855, 0.6855, 0], ["B", "4e", 0, 0, 0.202], ["B", "4h", 0.412, 0.912, 0.5], ["B", "8j", 0.0388, 0.1745, 0.5]]}}, "measured": ["Measured at an unlisted temperature: a = 7.203 Å and c = 4.101 Å (Zeitschrift für Naturforschung B 62, 896, 2007; COD 7209492). The relaxed volume is 3.4% larger. In the measured cell, the relaxed fractional coordinates put every atom within 0.02 Å of its measured place."], "notes_on_the_results": {"notes": ["Relaxed CeB₄: space group P4/mbm, 20 atoms in the primitive cell, 11.00 Å³ per atom, 5.54 g/cm³", "Neighbours: Ce has 18 B at 2.79 to 3.12 Å and 5 Ce (4 at 3.76 and 1 at 3.79 Å). B1 has 5 B (1 at 1.69 and 4 at 1.79 Å) and 4 Ce at 2.79 Å. B2 has 3 B (2 at 1.76 and 1 at 1.84 Å) and 6 Ce (4 at 2.96 and 2 at 3.12 Å). B3 has 5 B (1 at 1.76, 2 at 1.79 and 2 at 1.84 Å) and 4 Ce (2 at 2.83 and 2 at 2.90 Å).", "Formation energy: −0.558 eV per atom, from fcc Ce (space group Fm-3m) and α-rhombohedral B (space group R-3m).", "Magnetism: undecided, since the lowest states are too close to rank with confidence. One has opposed spins and no net moment, and the results here are for another, which is ferromagnetic, with a net moment of 0.44 μB per formula unit (μ₀M = 0.092 T). The moments within atomic spheres, whose radii are about 0.4 of each atom's shortest bond and so grow with it, are Ce 0.38 μB. DFT often gives a metal weak moments that the real one lacks, so these may not be real.", "This is the lowest state found from 12 collinear starts. On the structure relaxed from parallel spins, rougher runs with fewer k-points give the states these energies in meV per Ce, by the share of Ce–Ce pairs that are opposed: parallel (0.5 μB on Ce), 0; half at 3.76 Å and none at 4.16 Å (0.2 μB on Ce), +0.3; half at 3.76 Å and all at 4.16 Å (0.2 μB on Ce), +0.8; none at 3.76 Å and all at 4.16 Å (0.2 μB on Ce), +2.2. With the full k-points, and relaxed only where that promised a gain, the best other state lies 2.7 meV per Ce higher. The list leaves out the state without moments, which lies at +2.2.", "Band gap (vdW-DF2): none, so it is a metal. The density of states at the Fermi level, averaged over about 0.1 eV, is 0.84 per eV per atom. Its spin polarisation is 53%, in favour of the majority spin."]}, "run_times": {"this_calculation": ["VASP, vdW-DF2 single point, 20 runs: from 43 s (20 atoms, 108 k-points, light settings) to 36 min (20 atoms, 108 k-points, spin-polarised, light settings) on 32 vCPUs, summing to 2.1 h.", "The learned potential PET-OMat, finite-difference Hessian to precondition DFT's relaxation (20 atoms): 15 s on 4 vCPUs (AMD EPYC).", "VASP, vdW-DF2 relaxation (20 atoms, 80 k-points, spin-polarised, 4 steps): 5.2 min on 32 vCPUs (AMD EPYC).", "VASP, vdW-DF2 single point with band energies (20 atoms, 216 k-points, bands at 78 k-points, spin-polarised): 4.0 min on 32 vCPUs (Intel Xeon).", "Together these used 72 vCPU-hours."]}}